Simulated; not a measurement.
{"fragment": "H", "formula": "H", "covered_by": "CH2CHCH2*, 3 in the cell, or 3.0 a nm²", "face": "Rh(111)", "about": "Part of a network of reactions for the thermal atomic layer deposition of Rh on itself. The slab was cut from the crystal at rev-vdW-DF2's lattice (a = 3.811 Å), and is 6.6 Å thick, with its lowest 50% of atoms held. In rev-vdW-DF2's tests of this slab with Cl, CO and an adatom, a finer k-mesh than the energies' moved an energy of adsorption by up to 0.01 eV (0.6%), a wider cell (where the site was the same) by 0.04 eV (2.1%), and more held layers by 0.06 eV (3.0%), where the percentages are of those energies' mean size. The clean slab has no moment in rev-vdW-DF2, but r²SCAN+rVV10 has a magnetic state that is 3 meV an atom lower, which isn't used.", "method": "Plane-wave PAW DFT in our DFT code. rev-vdW-DF2 made the structures and vibrations, from starts that learned potentials proposed, and r²SCAN+rVV10, optB88-vdW and RPBE are single points on those structures. optB88-vdW is close kin to rev-vdW-DF2, so their agreement shows little. RPBE has no dispersion, so it binds large fragments too weakly, to the slab and to each other. A star marks what is adsorbed. Energies are electronic, with no zero-point energy unless they say so. PET-MAD ran with D3 dispersion. The slab is Rh64, with its lowest 32 atoms held, in a cell of 1.01 nm² by 22.5 Å, with a dipole correction. Its k-mesh is 2×2 shifted for structures and 3×3 shifted for energies, which are extrapolated from a Gaussian smearing of 0.2 eV. Each energy had a search for lower electronic states. rev-vdW-DF2's also tested for a magnet, and the other methods have spin only where it found one. In a bond or a structure the slab's atoms are marked (s) and the layer's (l), and z is from the slab's highest atom under the layer alone. Atoms count as bonded within 1.22 times the sum of their covalent radii plus 0.1 Å, and hollows of different stacking aren't told apart. Wavenumbers are with the slab held still, so by the reduced mass the stretch of a bond to one of its atoms is too low, by up to about half where that atom is much the lighter. The layer is held still too, so the stretch of a heavy atom's bond to one of its light atoms can be several times too low. The layer's copies are spectators, and whatever the equation names is added to them. Every structure has that same count, which stay whole on the slab but are arranged anew, and its energy is taken against the layer alone, as its own search arranged it, which needn't be the lowest way. What is added can squeeze the spectators into the rest of a small cell, which can cost more than on a wide face at this coverage. Only a metal atom that is added, bare or in a complex, may bond to spectators, and not if one of its ligands is their like. Any other bond to one counts as another species, and so as another step. Whether such a layer would form, or last at a process's temperature, isn't tested here.", "the_layer_alone_in_rev-vdW-DF2": {"copies_by_their_bonds": {"C to 1 Rh (×3)": 3}}, "known_errors": ["Against 9 binding energies of H, O and small molecules on Ru, Rh and Ir, derived from measurements, the mean absolute error was 0.33 eV (29% of the mean size) in rev-vdW-DF2, 0.49 (43%) in r²SCAN+rVV10, 0.33 (29%) in optB88-vdW and 0.29 (25%) in RPBE. In rev-vdW-DF2, all of them were too strong. RPBE's error is mostly that of NH₃ and two alkanes, which it binds too weakly or not at all. In rev-vdW-DF2, 7 differences between them of over 0.2 eV (0.61 on average) were 25% off, and 100% had the right sign. So rev-vdW-DF2 missed our pass mark (0.2 eV and 25%, with differences under 50% off and 85% right in sign). Trends between faces are barely tested. No measured case had a halogen, a precursor or a large ligand, or was on Mo or a compound.", "That check is of clean faces. Among spectators only two values were checked, water's binding among O on Ru and CO's barrier to burning among O on Rh (with 0.44 of a layer, against the measured 0.5), and the mean absolute error was 0.18 eV (20% of the mean size) in rev-vdW-DF2, 0.33 (37%) in r²SCAN+rVV10, 0.18 (21%) in optB88-vdW and 0.27 (30%) in RPBE. These are too few for a pass.", "A lower arrangement may exist. A fragment that is no step's reactant has seldom had such a start.", "Of 161 random states and tops on covered faces, a search twice as long from another seed found one lower by over 0.1 eV for 29 (18%), by 1.12 eV at most, and only a higher one for 25. It found one for 1 of the 2 that had none.", "In 14 random cases with no spin in the narrower cells, VASP's r²SCAN+rVV10 gave the saddles' heights over their two ends within 0.008 eV of this program's on average (1.0% of their mean size), and 0.04 eV at worst."], "search": "The learned potential PET-MAD relaxed 56 starts, and then 32 changes to the lowest. Another learned potential relaxed the lowest again. DFT relaxed 4 of the proposed structures.", "reaction": "0.5 H2(g) → H*", "its_energy_eV": {"covered": {"rev-vdW-DF2": -0.5, "r²SCAN+rVV10": -0.62, "optB88-vdW": -0.43, "RPBE": -0.31, "range": "0.31 eV, 67% of their mean size (0.19 eV without RPBE)", "signs": "agree"}, "clean": {"rev-vdW-DF2": -0.52, "r²SCAN+rVV10": -0.64, "optB88-vdW": -0.46, "RPBE": -0.37}}, "rise_from_the_clean_face_eV": {"rev-vdW-DF2": 0.02, "r²SCAN+rVV10": 0.01, "optB88-vdW": 0.03, "RPBE": 0.06, "range": "0.05 eV, of values near zero (0.02 eV without RPBE)", "signs": "too near zero to tell"}, "in_rev-vdW-DF2": {"bonded": "H to 3 Rh", "bonded_on_the_clean_face": "H to 3 Rh", "bonds_to_the_slab_Å": {"H1–Rh(s)": [1.85, 1.85, 1.85]}, "bader_charge_e": -0.18, "work_function_eV": {"the_layer_alone": 4.13, "with_it": 4.14}, "wavenumbers_cm-1": "786 806 1087", "to_the_nearest_spectators_Å": ["H1–H(l) 2.81", "H1–H(l) 2.81", "H1–H(l) 2.82"], "structure_Å": "H1 0.00 0.00 0.77; Rh(s) -0.03 -1.58 -0.19; Rh(s) -1.35 0.81 -0.20; Rh(s) 1.38 0.76 -0.20; H(l) 1.84 1.59 2.18; H(l) 0.42 -2.41 2.16; H(l) -2.30 0.82 2.18"}, "run_times": ["a search for a fragment's layers with the learned potential PET-MAD (136 atoms): 3,012 s on 16 vCPUs (AMD EPYC).", "anneals by molecular dynamics, and relaxations with a learned potential, and not DFT (88 atoms): 107 s on one shared H100.", "relaxations with a learned potential, and not DFT, 2 runs (88 to 89 atoms): 1 to 2 s each on one shared H100.", "rev-vdW-DF2 relaxation of a slab in our DFT code, 9 runs (88 to 89 atoms): 83 to 356 s each on 16 vCPUs (AMD EPYC, Intel Xeon).", "rev-vdW-DF2 single point on a slab in our DFT code, with a search for lower electronic states, 4 runs (88 to 89 atoms): 24 to 787 s each on 16 vCPUs (AMD EPYC, Intel Xeon).", "a search for a fragment's poses with the learned potential PET-MAD (65 atoms): 43 s on 16 vCPUs (AMD EPYC).", "a search for a fragment's poses among spectators with the learned potential PET-MAD (89 atoms): 249 s on 16 vCPUs (Intel Xeon).", "r²SCAN+rVV10 single point on a slab in our DFT code, with a search for lower electronic states, 2 runs (88 to 89 atoms): 127 to 313 s each on 16 vCPUs (AMD EPYC, Intel Xeon).", "optB88-vdW single point on a slab in our DFT code, with a search for lower electronic states, 2 runs (88 to 89 atoms): 58 to 74 s each on 16 vCPUs (AMD EPYC).", "RPBE single point on a slab in our DFT code, with a search for lower electronic states, 2 runs (88 to 89 atoms): 41 to 111 s each on 16 vCPUs (AMD EPYC, Intel Xeon).", "rev-vdW-DF2 force constants of an adsorbate by finite differences in our DFT code (89 atoms): 78 s on 16 vCPUs (AMD EPYC)."]}